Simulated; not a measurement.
{"material": "amorphous Sb₉Ge₆S₇₉Se₆", "family": "infrared chalcogenide glasses", "design": {"base": "S", "second": "Sb", "second_percent": 9, "third": "Se", "third_percent": 6, "fourth": "Ge", "fourth_percent": 6}, "nominal_atomic_percent": {"Ge": 6.0, "S": 79.0, "Sb": 9.0, "Se": 6.0}, "method": "One cell of this glass, which learned potentials quenched from the melt and DFT then relaxed. One cell's values scatter about the glass's. The melts were cooled under a load, which was chosen to bring six trial glasses near their measured densities. So fast a quench leaves more disorder than a real glass has, and the composition may really crystallise or unmix. VASP then calculated the cells in r²SCAN+rVV10 at one k-point, without spin. A cell counts as relaxed if no force is over 0.15 eV/Å. A learned potential proposes how the ions follow a strain or a field, and directions in which it slides are pinned. That can leave one cell's modulus a fifth too high. The moduli are Voigt's averages, an upper bound. Neighbours are counted within 0.4 Å of the sum of their covalent radii but not across four-membered rings, and their means are over the atoms. The mean bond length averages each kind of bond's median. The formation energy is from the elements' crystals and molecules, whose runs had their own cutoff and k-meshes, with no correction. The electrons' responses are plain r²SCAN's. The spectrum is of independent electrons on a finer mesh, with the empty bands raised by HSE06's shift. Tauc's line is fitted where α is 100,000 to 400,000 per cm. The index is at 1550 nm, from that spectrum alone. The index leaves out the defects' absorption, below the Tauc gap or under 0.25 eV in r²SCAN. A nearly gapless cell's index can be a fifth from the others'.", "check_against_measurements": {"summary": "Against measurements on chalcogenide films and glasses, this method's mean error, and its root-mean-square error in a change, were: density 3% low and 4% (32 cases, and 1 with no value); Young's modulus 14% low and 20% (32 cases); index 7% high and 11% (18 cases); dielectric constant κ 4% high and 24% (8 cases, and 2 with no value); Tauc gap 22% low and 29% (27 cases). Over amorphous materials of all sorts, they were 1% high and 2% for 50 bond lengths, and 1% high and 13% for 53 coordination numbers. Between like materials the Tauc gap did no better than predicting no change. There were too few cases to judge dielectric constant κ. No formation energy or thermal conductivity was compared.", "properties": {"density": {"bar": "met", "least_change_taken_as_resolved": "10%"}, "Young's modulus": {"bar": "missed, with an error in a change of 20%, against a bar of 13% and 44% for predicting no change", "least_change_taken_as_resolved": "22%"}, "refractive index": {"bar": "missed, with an error in a change of 11%, against a bar of 3.5% and 22% for predicting no change", "least_change_taken_as_resolved": "13%"}, "mean bond length": {"bar": "missed, with an error in a change of 2.7% among films, against a bar of 2% and 22% for predicting no change", "least_change_taken_as_resolved": "4%"}, "mean coordination number": {"bar": "missed, with an error in a change of 13% (15% among films), against a bar of 10% and 69% for predicting no change", "least_change_taken_as_resolved": "17%"}}, "failed": {"Tauc gap, between like materials": "an error in a change of 29%, against a bar of 9% and 24% for predicting no change"}}, "atoms_in_the_cell": {"Ge": 6, "S": 77, "Sb": 8, "Se": 6}, "density_g_per_cm3": 2.704, "youngs_modulus_gpa": 13.215, "mean_coordination": 2.206, "mean_bond_length_angstrom": 2.22, "formation_energy_ev_per_atom": -0.018, "bulk_modulus_gpa": 10.017, "shear_modulus_gpa": 5.161, "failures": [], "structure_from_the_learned_potential": {"cubic_cell_side_angstrom": 13.741, "positions_angstrom": {"Ge": [[0.3, 4.036, 2.161], [1.675, 10.021, 0.444], [6.465, 5.715, 4.68], [3.894, 8.059, 5.58], [1.274, 8.861, 10.842], [13.144, 11.78, 10.245]], "S": [[3.735, 12.338, 3.945], [2.07, 12.002, 13.14], [9.087, 7.338, 9.097], [9.685, 2.735, 11.196], [9.271, 10.387, 6.216], [13.271, 0.199, 9.806], [5.459, 7.631, 4.058], [1.305, 3.867, 0.241], [4.031, 0.289, 5.075], [11.926, 13.512, 2.005], [7.118, 1.372, 1.378], [4.426, 10.119, 6.388], [8.154, 6.374, 5.959], [4.568, 7.772, 11.693], [7.639, 9.611, 5.065], [11.31, 6.94, 11.541], [8.378, 3.091, 6.891], [4.119, 2.529, 11.938], [11.343, 12.954, 3.786], [7.882, 11.678, 12.47], [6.589, 2.083, 9.545], [13.564, 7.962, 9.385], [5.698, 11.508, 12.321], [8.964, 1.181, 6.564], [10.213, 13.442, 0.806], [4.104, 3.612, 1.721], [5.216, 12.735, 10.84], [9.072, 7.023, 13.705], [2.205, 8.29, 4.148], [2.428, 5.137, 6.149], [8.368, 12.934, 11.06], [0.479, 5.183, 6.923], [11.863, 3.36, 2.257], [12.202, 10.442, 1.819], [1.465, 2.914, 3.745], [11.125, 5.53, 7.264], [4.705, 6.166, 12.947], [8.539, 2.539, 0.616], [4.155, 0.19, 1.003], [13.15, 1.308, 13.227], [7.399, 4.683, 2.941], [0.107, 6.265, 2.678], [7.407, 3.844, 13.155], [6.399, 8.871, 8.643], [0.157, 3.209, 7.405], [0.353, 8.76, 12.878], [5.123, 4.185, 5.46], [1.024, 3.322, 10.611], [12.689, 2.51, 5.892], [11.357, 10.656, 3.557], [0.52, 10.366, 2.323], [8.619, 8.761, 3.511], [0.867, 9.713, 6.7], [3.408, 6.598, 7.233], [0.175, 1.558, 4.525], [7.926, 8.491, 12.943], [7.761, 10.295, 9.224], [3.454, 5.386, 2.55], [2.972, 7.419, 10.459], [0.691, 11.46, 5.493], [3.478, 8.976, 1.121], [11.829, 6.397, 3.107], [11.414, 2.995, 10.227], [9.829, 5.507, 8.879], [10.442, 8.365, 10.487], [0.11, 12.79, 6.882], [1.514, 10.929, 10.049], [12.95, 6.268, 10.275], [11.058, 5.157, 1.672], [11.838, 12.517, 7.255], [6.905, 9.291, 0.813], [0.546, 8.237, 5.39], [8.452, 10.1, 1.939], [8.217, 11.465, 7.556], [4.593, 9.811, 8.385], [2.225, 13.368, 0.928], [11.759, 10.982, 8.623]], "Sb": [[2.64, 6.609, 0.527], [1.65, 0.98, 10.996], [4.323, 3.043, 9.539], [5.839, 2.807, 3.371], [9.726, 4.591, 5.417], [11.2, 0.162, 12.235], [12.979, 3.585, 12.279], [6.228, 1.17, 11.768]], "Se": [[12.132, 11.445, 12.329], [7.618, 0.232, 5.102], [9.043, 4.928, 12.193], [3.008, 0.962, 8.739], [5.658, 13.644, 6.479], [5.173, 12.375, 2.303]]}}, "structure_relaxed_by_dft": {"cubic_cell_side_angstrom": 13.878, "positions_angstrom": {"Ge": [[0.15, 4.169, 2.124], [1.826, 10.111, 0.403], [6.65, 5.78, 4.736], [3.949, 8.027, 5.511], [1.336, 8.976, 10.853], [13.356, 11.907, 10.265]], "S": [[3.617, 13.038, 4.189], [2.172, 12.087, 13.218], [9.068, 7.362, 9.379], [9.832, 2.718, 11.375], [9.323, 10.63, 6.269], [13.485, 0.193, 9.816], [5.605, 7.627, 4.044], [1.221, 3.974, 0.209], [4.041, 0.903, 5.184], [12.029, 13.715, 1.991], [7.258, 1.453, 1.467], [4.422, 10.124, 6.241], [8.213, 6.38, 6.167], [4.528, 7.745, 11.783], [7.794, 9.619, 5.16], [11.459, 7.242, 11.709], [8.737, 3.031, 7.266], [4.31, 2.355, 12.037], [11.41, 13.001, 3.706], [8.0, 11.379, 12.777], [6.733, 1.622, 9.637], [13.683, 8.096, 9.453], [5.816, 11.643, 12.904], [9.122, 1.183, 6.538], [10.35, 13.633, 0.713], [4.236, 3.696, 1.702], [5.291, 12.576, 11.212], [9.088, 7.53, 0.028], [2.266, 8.2, 4.074], [2.418, 5.16, 6.098], [8.609, 12.582, 11.387], [0.529, 5.257, 7.007], [11.866, 3.429, 2.127], [12.472, 10.515, 1.726], [1.325, 3.058, 3.729], [11.231, 5.677, 7.508], [4.481, 6.074, 12.963], [8.571, 2.657, 0.663], [4.134, 0.239, 1.018], [13.28, 1.289, 13.259], [7.625, 4.791, 2.977], [13.775, 6.394, 2.608], [7.493, 3.837, 13.16], [6.304, 8.966, 8.637], [0.161, 3.298, 7.504], [0.534, 8.818, 12.938], [5.299, 4.153, 5.409], [1.093, 3.301, 10.709], [12.83, 2.605, 5.999], [11.546, 10.752, 3.42], [0.647, 10.299, 2.284], [8.818, 8.756, 3.674], [0.867, 9.78, 6.602], [3.594, 6.499, 7.143], [0.105, 1.666, 4.557], [7.531, 8.53, 13.41], [7.671, 10.407, 9.186], [3.377, 5.34, 2.588], [3.033, 7.557, 10.398], [0.524, 11.518, 5.39], [3.652, 9.049, 1.047], [11.799, 6.397, 3.216], [11.464, 2.917, 10.268], [9.932, 5.585, 9.122], [10.466, 8.519, 10.577], [0.061, 12.886, 6.782], [1.589, 11.056, 10.073], [13.048, 6.47, 10.457], [10.98, 5.26, 1.747], [11.955, 12.657, 7.319], [6.976, 9.776, 1.23], [0.592, 8.273, 5.338], [8.756, 10.146, 2.104], [8.096, 11.599, 7.548], [4.514, 9.877, 8.263], [2.227, 13.496, 0.833], [11.961, 11.095, 8.657]], "Sb": [[2.632, 6.729, 0.62], [1.655, 0.93, 11.113], [4.555, 2.806, 9.618], [5.981, 2.99, 3.31], [9.872, 4.628, 5.708], [11.338, 0.055, 12.314], [13.146, 3.585, 12.346], [6.325, 0.875, 11.915]], "Se": [[12.413, 11.543, 12.388], [7.504, 0.58, 5.159], [9.23, 4.808, 12.305], [3.039, 0.855, 8.856], [5.597, 0.434, 6.655], [5.074, 12.78, 2.577]]}}, "run_times": ["melt and quench on a learned NEP in LAMMPS, and an anneal on PET-MAD-S 1.6, 6 runs (97 to 103 atoms): 975 to 1,247 s each on 4 vCPUs (AMD EPYC).", "r²SCAN+rVV10 relaxation in VASP, 6 runs (97 to 103 atoms): 723 to 2,744 s each on 16 vCPUs (AMD EPYC, Intel Xeon).", "r²SCAN response to a field in VASP, with no result: 128 s on 16 vCPUs (AMD EPYC).", "r²SCAN+rVV10 elastic constants in VASP, 5 runs (97 to 103 atoms): 777 to 1,824 s each on 16 vCPUs (AMD EPYC, Intel Xeon).", "HSE06 levels in VASP, 3 runs (97 to 103 atoms): 206 to 367 s each on 16 vCPUs (AMD EPYC).", "r²SCAN optical spectrum in VASP, 3 runs (97 to 103 atoms): 597 to 794 s each on 16 vCPUs (AMD EPYC).", "r²SCAN response to a field in VASP, 2 runs (102 to 103 atoms): 2,342 to 4,757 s each on 16 vCPUs (AMD EPYC).", "r²SCAN+rVV10 force constants in VASP, with no result: 479 s on 16 vCPUs (AMD EPYC).", "r²SCAN+rVV10 force constants in VASP (103 atoms): 459 s on 16 vCPUs (Intel Xeon)."]}